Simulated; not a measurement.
{"formula": "CuZn3InS5", "space_group": "P1", "property": "surface energy and band edges", "of": {"face": "(0 1 1)", "terminations": ["S, with Zn at 0.12 Å and ZnS at 0.71 Å beneath it as cut", "Zn, with S at 0.09 Å and S at 0.51 Å beneath it as cut"]}, "method": {"name": "r²SCAN on a slab", "program": "dft"}, "notes": ["The cut breaks 5.7 Zn–S (2.33 to 2.37 Å), 2.3 Cu–S (2.30 to 2.31 Å) and 1.1 In–S (2.46 Å) bonds per nm², for the two new faces together.", "The slab's two sides differ, so its energy and stress are their means, and any pair of numbers is in the order of the terminations.", "The slab is bare and stoichiometric. A learned potential (PET-OMat) chose its cut.", "The remaining notes are on the crystal's structure and ground state.", "r²SCAN puts Cu's and Ag's filled d levels too high, so such a compound's gap is typically 0.6 to 1.1 eV too narrow, and can close."], "caution": "Some of these results are doubtful; see the notes after them.", "structure": {"cell": {"a": 6.321, "b": 6.658, "c": 10.172, "alpha": 109.11, "beta": 90.02, "gamma": 89.97}, "sites": [["Cu", "1a", 0, 0, 0], ["Cu", "1a", 0.4993, 0.8712, 0.3973], ["Zn", "1a", 0.0033, 0.2028, 0.4015], ["Zn", "1a", 0.4972, 0.265, 0.2067], ["Zn", "1a", 0.496, 0.4629, 0.5892], ["Zn", "1a", 0.4987, 0.6697, 0.0017], ["Zn", "1a", 0.9903, 0.4022, 0.7944], ["Zn", "1a", 0.9972, 0.7995, 0.598], ["In", "1a", 0.499, 0.0616, 0.7994], ["In", "1a", 0.9978, 0.5984, 0.1997], ["S", "1a", 0.3627, 0.9988, 0.0099], ["S", "1a", 0.3657, 0.4143, 0.7971], ["S", "1a", 0.3674, 0.7907, 0.5868], ["S", "1a", 0.3694, 0.1957, 0.3999], ["S", "1a", 0.3907, 0.6001, 0.2006], ["S", "1a", 0.8624, 0.88, 0.4077], ["S", "1a", 0.8675, 0.2478, 0.1984], ["S", "1a", 0.8677, 0.6714, 0.9895], ["S", "1a", 0.8672, 0.4698, 0.5974], ["S", "1a", 0.8913, 0.0678, 0.8014]], "relaxed_in": "r²SCAN", "starting_structure": "a calculated one from the Materials Project", "slab": {"atoms": 100, "thickness_A": 23.1, "surface_cell": {"a": 6.32, "b": 13.86, "gamma": 90.0}}}, "values": {"mean_surface_energy_J_per_m2": null, "ionisation_energy_eV": null, "electron_affinity_eV": null}, "ground_state": {"method": "r²SCAN", "program": "dft", "energy_above_hull_meV_per_atom": 11, "magnetic_order": "none"}, "notes_on_the_results": {"notes": ["As cut, the slab has an electric field inside, from a polar cut or from charge that passes between its sides, and it wasn't relaxed. Another termination of this face needn't have one. Such a field tilts a slab's levels, and makes its energy depend on its thickness. So its figures are unreliable, and none is given as a value."], "on_the_method": {"known_error": "None applies, since it gives no value."}}, "run_times": {"this_property": ["The learned potential PET-OMat, first guess at the structure, which DFT may not use (20 atoms): 6 s on 4 vCPUs (AMD EPYC).", "The learned potential PET-OMat, screening and relaxations of candidate slabs, 6 runs (at most 128 atoms): from 62 s (1 face) to 9.1 min (19 faces) on 16 vCPUs (AMD EPYC), summing to 19 min.", "r²SCAN single point, 32 runs: from 17 s (20 atoms, 48 k-points) to 15 min (100 atoms, 36 k-points, cell with vacuum) on 16 vCPUs (Intel Xeon), summing to 1.8 h.", "r²SCAN single point, 2 runs (20 atoms, 32 k-points): 30 to 31 s each on 4 vCPUs (Intel Xeon 6975P-C).", "r²SCAN single point (20 atoms, 120 k-points): 34 s on 16 vCPUs (Intel Xeon).", "r²SCAN relaxation in a fixed cell, 5 runs (cell with vacuum): from 47 s (80 atoms, 3 k-points, 4 steps) to 5.0 min (100 atoms, 18 k-points, 4 steps) on 16 vCPUs (Intel Xeon), summing to 13 min.", "HSE06 single point (20 atoms, 36 k-points): 39 s on 32 vCPUs (AMD EPYC).", "r²SCAN single point with band energies, 2 runs: 13 s (20 atoms, 36 k-points, bands at 1 k-point) and 5.5 min (120 atoms, 8 k-points, bands at 11 k-points, cell with vacuum) on 16 vCPUs (Intel Xeon).", "r²SCAN single point with band energies (20 atoms, 24 k-points, bands at 1 k-point): 32 s on 4 vCPUs (Intel Xeon).", "HSE06 single point, 2 runs (cell with vacuum): 3.2 min (80 atoms, 2 k-points) and 15 min (60 atoms, 8 k-points) on 16 vCPUs (Intel Xeon).", "Together these used 44 vCPU-hours.", "These runs were for 11 cuts of its faces together."]}}